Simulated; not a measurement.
{"formula": "BaTe", "space_group": "Fm-3m", "property": "point defect", "of": {"defect": "Na on Ba's site"}, "method": {"name": "r²SCAN+rVV10 supercell at one k-point, searched from several starting structures in PBEsol, corrected for its size, and set against HSE06's band edges", "program": "VASP 6.6.1, with our DFT code for the band edges and the permittivity, and pydefect 0.10.1 for the correction", "known_error": "Twenty-four acceptors' levels were 0.26 eV from measured ones on average, and mostly too deep, and localised holes were up to 0.8 eV too deep; formation energies were 0.5 eV off for Schottky and Frenkel pairs, nearly all in halides, and a like calculation of neutral oxygen vacancies was 0.8 eV off."}, "notes": ["Charges from +1 to −1 were calculated, in a supercell of 54 atoms whose images lie 14.9 Å apart. There, at one mean-value k-point, away from Γ, VASP relaxed ten defect structures with PBEsol, and then, with r²SCAN+rVV10, the best at each charge that the defect held. A relaxation stops, often at its first step in the second functional, once it is predicted to gain under 4 meV more in the first or 8 meV in the second, and that gain is counted. One that runs out of steps may have up to 50 meV left. The size correction (after Kumagai and Oba) uses a static permittivity of 11.1.", "Only the nearest neighbours are listed, so longer bonds may be left out.", "The remaining notes are on the crystal's structure and ground state.", "The gap in r²SCAN+rVV10 is typically 20 to 30% too narrow, by our tests.", "With spin–orbit coupling a gap in r²SCAN+rVV10 is usually too narrow, so it needn't be nearer the real one than the gap without."], "caution": "Some of these results are doubtful; see the notes after them.", "structure": {"cell": {"a": 7.016}, "sites": [["Ba", "4a", 0, 0, 0], ["Te", "4b", 0.5, 0.5, 0.5]], "relaxed_in": "r²SCAN+rVV10", "starting_structure": "a measured one from the Crystallography Open Database"}, "values": {"host_band_gap_eV": 2.3, "stable_charges": [0, -1], "further_charges_may_be_stable": true, "transition_levels": [{"charges": "0/-1", "above_valence_band_eV": 0.29, "below_conduction_band_eV": 2.01, "kind": "hole localised at the defect"}], "formation_energy_with_fermi_level_at_valence_band_top_eV": {"+1": 1.32, "0": 1.04, "-1": 1.33}, "formation_energy_with_fermi_level_in_mid_gap_eV": 0.18, "growth_for_these_energies": {"favours_the_defect": "most", "chemical_potentials_from_elements_at_0_K_eV": {"Na": -1.61, "Ba": -4.13}, "in_equilibrium_with": ["solid Na₂Te from the Materials Project", "solid NaTe₃ from the Materials Project"]}, "unpaired_electrons": {"0": 1, "-1": 0}, "capture_of_a_carrier": {"charge_before": 0, "captures": "electron", "zero_phonon_line_eV": 2.01, "relaxation_energy_eV": 0.3, "mean_phonon_energy_meV": 14, "huang_rhys_factor": 21.9, "classical_barrier_to_nonradiative_capture_eV": 2.47, "emission_peak_if_radiative_eV": 1.71, "emission_width_at_300_K_eV": 0.29}}, "ground_state": {"method": "r²SCAN+rVV10", "program": "our DFT code", "energy_above_hull_meV_per_atom": 0, "magnetic_order": "none"}, "notes_on_the_results": {"notes": ["Aligned by the mean electrostatic potential, HSE06's valence-band top lies 0.26 eV below r²SCAN+rVV10's, and its conduction-band bottom 0.21 eV above r²SCAN+rVV10's, whose gap is 1.84 eV with the supercell's settings. These values leave out spin–orbit coupling, which narrows the ground state's gap by 0.26 eV. Unless it is said below, a deep level stays put while those edges move, so its depth changes by that edge's shift.", "At the level (0/−1) the hole is localised on a single Te (one with 5 Ba and 1 Na neighbours). Its energy is taken from the orbital that it empties, in the distorted cell with that orbital filled, since r²SCAN would spread it out, and moves with the valence-band top from r²SCAN to HSE06. It isn't known whether the defect can turn positive, since no starting structure put a second hole into the first one's distortion.", "At a charge of −1, it has 6 Te at 3.49 to 3.55 Å, where Ba had 6 Te at 3.51 Å. At a charge of 0 the defect has the localised hole. 54% of its orbital is on one Te, with 17% in all on two more Te, up to 7.0 Å away. The first Te's 5 bonds to Ba, of 3.48 Å, lengthen by 0.08 Å, and its bond to Na, of 3.51 Å, lengthens by 0.30 Å.", "At a charge of +1 it or the atoms near it can rearrange, but the best such structure that was found misses being stable by 0.28 eV where it comes nearest: it has 6 Te at 3.12 to 3.60 Å, where Ba had 6 Te at 3.51 Å, and lies 0.7 Å off the site, and 2 Te atoms have moved 1.1 Å towards the defect's site, and two Te have formed a bond of 2.83 Å.", "At a charge of 0 the defect can capture an electron from the conduction-band bottom, which frees 2.01 eV. The atoms then move, by 3.3 amu^½ Å in mass-weighted distance, and give 0.30 eV to phonons, so the emission peaks at 1.71 eV. Of that relaxation, 0.14 eV is the correction for the cell's size, mostly for the ions' polarisation beyond it. The motion and its forces are only those within the cell. By the forces that set off that motion, the phonons' mean energy is 14 meV, and so the Huang–Rhys factor is 22. That makes the band 0.15 eV wide at half its height in the cold, and 0.29 eV at 300 K. The two states' parabolas cross 2.5 eV up, which is the classical barrier to capture without light. Any error in HSE06's gap passes into these energies. Stiff modes rule the phonons' mean energy, so the Huang–Rhys factor is a lower bound. In our tests in GaN, this method's emission peaks were 0.15 to 0.9 eV too low.", "With the Fermi level less than 0.97 eV below the conduction-band bottom its energy is below zero, so it would form until it had pushed the Fermi level back."]}, "run_times": {"this_property": ["Our DFT code, r²SCAN single point, 2 runs (2 atoms): 5 s (5×5×5 k-mesh) and 5 s (432 k-points) on 4 vCPUs (AMD EPYC).", "Our DFT code, r²SCAN single point with band energies, 4 runs (2 atoms): from 3 s (5×5×5 k-mesh, bands at 12 k-points) to 5 s (6×6×6 k-mesh, bands at 4 k-points) on 4 vCPUs, summing to 16 s.", "Our DFT code, HSE06 single point with band energies (2 atoms, 5×5×5 k-mesh, bands at 1 k-point): 9 s on 16 vCPUs (AMD EPYC).", "Our DFT code, r²SCAN DFPT Γ-point phonons, permittivity and Born charges with their ground state (2 atoms, 6×6×6 k-mesh, further k-points of its own for the field's response): 11 s on 4 vCPUs (Intel Xeon 6975P-C).", "pydefect, finite-size charge corrections, 12 runs: 2 to 6 s each on 4 vCPUs, summing to 37 s.", "Its runs, timed or not, include those on the perfect crystal, and any on an element, but not those behind its hull of competing phases."]}}